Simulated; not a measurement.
{"formula": "K2Bi(CO3)(PO4)", "space_group": "P2_1/m", "property": "effective masses", "method": {"name": "r²SCAN without spin–orbit coupling or phonons, as the bare bands' conductivity masses, averaged over each edge's carriers at 300 K", "program": "The DFT code and BoltzTraP2 26.3.1", "known_error": "Without spin–orbit coupling, masses in compounds of Tl, Pb, Bi, Po or At can be far off, and in our tests on two lead chalcogenides were about four times the measured ones or more."}, "notes": ["A carrier's mass is the harmonic mean over directions.", "The distance to the next band is the least at one k-point, among the states within 0.1 eV of the edge.", "Spin–orbit coupling on its heavy atoms can change the masses markedly.", "Values are capped at 50 mₑ. A heavier mass is only rough, and the interpolation's noise can make it far too light.", "Coordinates of k are in the reciprocal axes of the conventional cell.", "The remaining notes are on the crystal's structure and ground state.", "With spin–orbit coupling a gap in r²SCAN is usually too narrow, so it needn't be nearer the real one than the gap without."], "structure": {"cell": {"a": 5.898, "b": 7.091, "c": 9.833, "beta": 91.49}, "sites": [["K", "4f", 0.2617, 0.0151, 0.2164], ["Bi", "2e", 0.1862, 0.25, 0.6062], ["C", "2e", 0.2527, 0.25, 0.8835], ["P", "2e", 0.7413, 0.25, 0.4161], ["O", "2e", 0.0546, 0.25, 0.8181], ["O", "2e", 0.2702, 0.25, 0.0094], ["O", "2e", 0.4849, 0.25, 0.3942], ["O", "2e", 0.4258, 0.25, 0.8033], ["O", "2e", 0.8007, 0.25, 0.5729], ["O", "4f", 0.144, 0.5745, 0.6467]], "relaxed_in": "r²SCAN", "starting_structure": "a calculated one from the Materials Project"}, "values": {"electron_mass_mₑ": 1.6, "electron_masses_by_direction_mₑ": {"along b": 0.87, "normal to the bc plane": 1.4, "along c": 28}, "electron_density_of_states_mass_mₑ": 3.6, "effective_density_of_conduction_states_at_300_K_per_cm3": 1.7e+20, "conduction_bottom_at": "near k = (0.5, 0.47, 0)", "distance_to_the_next_conduction_band_eV": 0.0, "hole_mass_mₑ": 1.5, "hole_masses_by_direction_mₑ": {"along b": 0.52, "along a": 11, "normal to the ab plane": "over 50"}, "hole_density_of_states_mass_mₑ": 7.2, "effective_density_of_valence_states_at_300_K_per_cm3": 4.8e+20, "valence_top_at": "near k = (0.03, 0.46, 0.06)", "distance_to_the_next_valence_band_eV": 0.0}, "ground_state": {"method": "r²SCAN", "program": "dft", "energy_above_hull_meV_per_atom": 10, "magnetic_order": "none"}, "notes_on_the_results": {"notes": ["Holes, whose edge lies at a point near k = (0.03, 0.46, 0.06): 0.52 mₑ along b, 11.4 along a and over 89 normal to the ab plane, with a harmonic mean of 1.49. Their density-of-states mass, with all bands and valleys, is 7.15 mₑ. At the edge's own wavevector, the next band lies 0.06 eV lower. Among the states within 0.1 eV of the edge, that vertical distance falls to zero.", "The remaining notes are on the crystal's structure and ground state.", "Without spin–orbit coupling, a wide gap in r²SCAN of an oxide of Bi is typically within about 10% of the measured edge of absorption."]}, "run_times": {"this_property": ["r²SCAN single point with band energies, 6 runs (24 atoms, 24 k-points): from 15 s (bands at 40 k-points) to 80 s (bands at 320 k-points) on 16 vCPUs (Intel Xeon), summing to 3.6 min.", "r²SCAN single point with band energies (24 atoms, 24 k-points, bands at 2 k-points): 19 s on 4 vCPUs (Intel Xeon).", "BoltzTraP2, band interpolation and Boltzmann transport (24 atoms, 6 bands, 778 irreducible k-points): 19 s on 4 vCPUs (AMD EPYC).", "Together these used 61 vCPU-minutes."]}}